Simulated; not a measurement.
{"formula": "BaSi2", "space_group": "Pnma", "property": "point defect", "of": {"defect": "C on Si's site", "site": ["Si", "8d", 0.1948, 0.0733, 0.6446]}, "method": {"name": "r²SCAN supercell at one k-point, searched from several starting structures in PBEsol, corrected for its size, and set against HSE06's band edges", "program": "VASP 6.6.1, with our DFT code for the band edges and the permittivity, and pydefect 0.10.1 for the correction", "known_error": "This sort of defect wasn't checked systematically, but donors' levels deeper than 0.1 eV were 0.4 eV from measured ones on average, and anion vacancies' 0.6 eV; formation energies were 0.5 eV off for Schottky and Frenkel pairs, nearly all in halides, and a like calculation of neutral oxygen vacancies was 0.8 eV off."}, "notes": ["An electron that might trap itself beside it wasn't sought. Only the nearest neighbours are listed, so longer bonds may be left out."], "caution": "Some of these results are doubtful; see the notes after them.", "structure": {"cell": {"a": 9.019, "b": 6.762, "c": 11.604}, "sites": [["Ba", "4c", 0.0142, 0.25, 0.1922], ["Ba", "4c", 0.3418, 0.25, 0.9047], ["Si", "4c", 0.1981, 0.25, 0.4668], ["Si", "4c", 0.4141, 0.25, 0.5897], ["Si", "8d", 0.1948, 0.0733, 0.6446]], "relaxed_in": "r²SCAN", "starting_structure": "a measured one from the Crystallography Open Database"}, "values": {"stable_charges": null, "transition_levels": null, "formation_energy_with_fermi_level_at_valence_band_top_eV": null, "formation_energy_with_fermi_level_in_mid_gap_eV": null}, "ground_state": {"method": "r²SCAN", "program": "our DFT code", "energy_above_hull_meV_per_atom": 0, "magnetic_order": "none"}, "notes_on_the_results": {"notes": ["Charges from +2 to −2 were calculated, in a supercell of 48 atoms whose images lie 11.3 Å apart. There, at one mean-value k-point, away from Γ, VASP relaxed 23 defect structures with PBEsol, and then, with r²SCAN, the best at each charge that the defect held. A relaxation stops, often at its first step in the second functional, once it is predicted to gain under 4 meV more in the first or 8 meV in the second, and that gain is counted. One that runs out of steps may have up to 50 meV left. The size correction (after Kumagai and Oba) uses a static permittivity of 16.7 to 17.9 by axis. Of three sites it is on the one that is lowest at a charge of 0, by 0.04 and 0.21 eV in PBEsol. Its other charges were started only there, and on another site its levels may differ.", "The band edges are HSE06's, by our DFT code, 1.3 eV apart. Aligned by the mean electrostatic potential, HSE06's valence-band top lies 0.19 eV below r²SCAN's, and its conduction-band bottom 0.08 eV above r²SCAN's, whose gap is 1.01 eV with the supercell's settings. Unless it is said below, a deep level stays put while those edges move, so its depth changes by that edge's shift.", "The defect's levels aren't settled, since the search for a trapped hole found only one that has at most a quarter of its orbital on any one atom, and whose depth this method can't give.", "What follows is what came out all the same, and none of it is settled. As the Fermi level rises through the gap, the defect's charge goes from +2 to 0. (+2/0) isn't settled: at a charge of +1, its electron might trap itself in so polar a crystal, and no distortion that would trap it was calculated. Whatever that state's energy, the charges +2 and 0 cross 0.02 eV above the valence-band top and 1.26 eV below the conduction-band bottom. The charge of 0 may not be stable at all, since the state at a charge of +1 may lie lower.", "At a charge of 0, it has 3 Si at 1.96 to 2.01 Å, where Si had 3 Si at 2.39 Å, and lies 0.7 Å off the site, and one Si atom has moved 0.8 Å towards the defect's site. At a charge of +2, it has 3 Si at 1.90 to 2.03 Å, where Si had 3 Si at 2.39 Å, and lies 1.2 Å off the site, and 2 Si atoms have moved 1.4 to 1.7 Å off their sites.", "Formation energy, not settled: 2.04 eV with the Fermi level in mid-gap (2.00 eV at the valence-band top and 2.04 eV at the conduction-band bottom), under the conditions of growth that favour the defect most, with chemical potentials, counted from the elements at 0 K, of −0.34 eV for C and −0.26 eV for Si, in equilibrium with solid Ba₃Si₄ from the Materials Project and solid SiC from the Materials Project.", "These further numbers aren't settled. A state at a charge of +1 isn't counted, since a carrier might trap itself more deeply. If it is counted, then by r²SCAN's own states, at +2, +1, 0 and −2, the metastable (+2/+1) lies 0.17 eV above the valence-band top. A carrier in a wide orbital is counted from its band edge there, and moves with it from r²SCAN to HSE06. The energy of a hole in a wide orbital depends on the cell. At its one k-point, the perfect crystal's highest filled level lies 0.27 eV below the valence-band top. At a charge of +1 the search for a trapped hole found one that is bound by 0.03 eV, but only 14% of it lies on its leading atom. The distortion that traps the hole costs 0.23 eV, so that its light would peak at 1.01 eV.", "The remaining notes are on the crystal's structure and ground state.", "The crystal's relaxation moved far from the starting structure.", "At its size, the gap in r²SCAN is typically 20 to 40% too narrow, by our tests, and can be under half the real one."]}, "run_times": {"this_property": ["Our DFT code, r²SCAN single point (24 atoms, 18 k-points): 18 s on 4 vCPUs (AMD EPYC).", "Our DFT code, HSE06 single point with band energies (24 atoms, 18 k-points, bands at 2 k-points): 2.4 min on 32 vCPUs (AMD EPYC).", "Our DFT code, r²SCAN single point with band energies (24 atoms, 32 k-points, bands at 4 k-points): 31 s on 4 vCPUs (AMD EPYC).", "Our DFT code, r²SCAN DFPT Γ-point phonons, permittivity and Born charges with their ground state (24 atoms, 36 k-points, further k-points of its own for the field's response): 2.4 min on 16 vCPUs (AMD EPYC).", "pydefect, finite-size charge corrections, 26 runs: 2 to 4 s each on 4 vCPUs, summing to 76 s.", "Its runs, timed or not, include those on the perfect crystal, and any on an element, but not those behind its hull of competing phases."]}}